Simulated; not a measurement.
{"formula": "RhGa3", "space_group": "P4_2/mnm", "property": "relaxed structure and ground state", "method": {"name": "r²SCAN", "program": "VASP 6.6.1", "in_general": "The crystal is relaxed with density functional theory in VASP, a plane-wave PAW code, using r²SCAN, a meta-GGA functional, with spin. DFT starts from a learned potential's guess (PET-MAD or PET-OMat) where that lies near the starting structure, and from the starting structure too where the guess goes far. A few collinear magnetic orders are tried wherever a moment survives, and the relaxation keeps the starting symmetry unless such an order lowers it. All this is at 0 K, for perfectly ordered crystals, without zero-point energy, spin–orbit coupling, a Hubbard U or long-range dispersion forces. VASP gives the energies, forces and stresses, and our own optimiser moves the atoms and the cell, with the stress corrected for the finite cutoff."}, "values": {"volume_Å3_per_atom": 17.31, "density_g_per_cm3": 7.48, "formation_energy_eV_per_atom": -0.43, "cohesive_energy_eV_per_atom": 3.91, "band_gap_eV": 0.0, "magnetic_order": "none"}, "structure": {"cell": {"a": 6.482, "c": 6.593}, "sites": [["Rh", "4f", 0.1599, 0.1599, 0], ["Ga", "4c", 0, 0.5, 0], ["Ga", "8j", 0.357, 0.357, 0.2492]], "relaxed_in": "r²SCAN", "starting_structure": "a calculated one from the Materials Project", "before_relaxation": {"space_group": "P4_2/mnm", "cell": {"a": 6.484, "c": 6.594}, "sites": [["Rh", "4f", 0.1601, 0.1601, 0], ["Ga", "4c", 0, 0.5, 0], ["Ga", "8j", 0.3571, 0.3571, 0.2493]]}}, "notes_on_the_results": {"notes": ["Relaxed RhGa₃: space group P4_2/mnm, 16 atoms in the primitive cell, 17.31 Å³ per atom, 7.48 g/cm³", "Neighbours: Rh has 8 Ga (4 at 2.44 and 4 at 2.57 Å) and 1 Rh at 2.93 Å. Ga1 has 2 Rh at 2.44 Å (180° apart) and 8 Ga at 2.99 Å. Ga2 has 3 Rh (1 at 2.44 and 2 at 2.57 Å) and 5 Ga (1 at 2.62 and 4 at 2.99 Å).", "Formation energy: −0.430 eV per atom, from fcc Rh (space group Fm-3m) and α-Ga (space group Cmce).", "Cohesive energy: 3.91 eV per atom, from free atoms. The elements' own are Rh 5.42, Ga 2.84. These all leave out spin–orbit coupling, which usually lowers a free atom's energy more than a bound one's, and so would probably lower the crystal's cohesive energy by up to about 0.11 eV per atom.", "Magnetism: no moments survive from a start with parallel spins.", "Band gap (r²SCAN): none, as the valence and conduction bands overlap, by at least 0.54 eV. The density of states at the Fermi level, averaged over about 0.1 eV, is 0.15 per eV per atom."]}, "run_times": {"this_calculation": ["VASP, r²SCAN single point (16 atoms, 3×3×3 k-mesh, spin-polarised, light settings): 34 min on 4 vCPUs (AMD EPYC).", "VASP, r²SCAN single point (16 atoms, 180 k-points): 6.5 min on 16 vCPUs (Intel Xeon).", "The learned potential PET-OMat, finite-difference Hessian to precondition DFT's relaxation (16 atoms): 10 s on 4 vCPUs (Intel Xeon).", "VASP, r²SCAN relaxation (16 atoms, 5×5×5 k-mesh, 8 steps): 26 min on 16 vCPUs (Intel Xeon).", "VASP, r²SCAN single point with band energies (16 atoms, 144 k-points, bands at 261 k-points): 25 min on 16 vCPUs (AMD EPYC).", "Together these used 18 vCPU-hours."]}}